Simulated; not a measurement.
{"material": "amorphous Si₆₉H₃₁ at 1.891 g/cm³", "family": "covalent amorphous films", "design": {"base": "Si", "second": "H", "second_percent": 31, "third": null, "third_percent": 0, "fourth": null, "fourth_percent": 0, "packing": 87}, "nominal_atomic_percent": {"H": 31.0, "Si": 69.0}, "method": "One cell of this glass, which learned potentials quenched from the melt and DFT then relaxed. One cell's values scatter about the glass's. Springs hindered gas molecules from forming while it was hot, and where there is Si they also hinder any O from bonding to C or H. The density is an input. So fast a quench leaves far more dangling bonds than a real film has, and the composition may really crystallise or unmix. VASP then calculated the cells in r²SCAN+rVV10 at one k-point, without spin. A learned potential proposes how the ions follow a strain or a field, and directions in which it slides are pinned. That can leave one cell's modulus a fifth too high. The moduli are Voigt's averages, an upper bound. Neighbours are counted within 0.4 Å of the sum of their covalent radii but not across four-membered rings, and their means are over the atoms other than hydrogen. The mean bond length averages each kind of bond's median, and leaves out bonds to hydrogen. The formation energy is from the elements' crystals and molecules, with no correction. The electrons' responses are plain r²SCAN's. The spectrum is of independent electrons on a finer mesh, with the empty bands raised by HSE06's shift. The index is at 633 nm, from ε∞ in a finite field, with that spectrum's dispersion.", "check_against_measurements": {"summary": "Against measurements on deposited films, at their measured densities, this method's mean error, and its root-mean-square error in a change, were: Young's modulus 15% high and 31% (9 cases, and 4 with no value); index 31% high and 76% (10 cases, and 7 with no value); dielectric constant κ 4% low and 23% (13 cases, and 1 with no value). Over amorphous materials of all sorts, they were 1% high and 2% for 50 bond lengths, and 1% high and 13% for 53 coordination numbers. The index did no better than predicting no change. No formation energy or thermal conductivity was compared.", "properties": {"Young's modulus": {"bar": "missed, with an error in a change of 31%, against a bar of 22% and 143% for predicting no change", "least_change_taken_as_resolved": "37%"}, "dielectric constant κ": {"bar": "missed, with an error in a change of 23%, against a bar of 15% and 40% for predicting no change", "least_change_taken_as_resolved": "27%"}, "mean bond length": {"bar": "missed, with an error in a change of 2.7% among films, against a bar of 2% and 22% for predicting no change", "least_change_taken_as_resolved": "4%"}, "mean coordination number": {"bar": "missed, with an error in a change of 13% (15% among films), against a bar of 10% and 69% for predicting no change", "least_change_taken_as_resolved": "17%"}}, "failed": {"refractive index": "an error in a change of 76%, against a bar of 3.5% and 18% for predicting no change"}}, "atoms_in_the_cell": {"H": 40, "Si": 89}, "density_g_per_cm3": 1.891, "youngs_modulus_gpa": 59.743, "mean_coordination": 3.978, "mean_bond_length_angstrom": 2.346, "formation_energy_ev_per_atom": 0.192, "pressure_gpa": 0.525, "bulk_modulus_gpa": 39.786, "shear_modulus_gpa": 23.903, "failures": [], "structure_from_the_learned_potential": {"cubic_cell_side_angstrom": 13.065, "positions_angstrom": {"H": [[12.74, 1.3, 6.14], [5.616, 1.737, 8.369], [3.402, 2.073, 10.028], [6.522, 1.77, 5.173], [8.741, 8.99, 8.173], [12.024, 11.762, 10.682], [12.665, 7.84, 6.59], [10.795, 8.296, 5.434], [8.698, 1.736, 1.795], [7.694, 6.389, 8.998], [7.72, 3.532, 9.763], [2.435, 2.54, 4.22], [0.497, 2.709, 2.984], [1.663, 12.798, 6.264], [6.895, 10.25, 6.313], [11.218, 4.079, 6.122], [10.587, 1.304, 5.114], [9.768, 5.374, 8.814], [0.959, 0.645, 0.072], [12.179, 8.03, 9.841], [7.64, 12.458, 5.935], [10.207, 11.08, 5.801], [7.186, 7.649, 7.053], [5.317, 8.498, 7.733], [7.547, 4.004, 5.885], [10.416, 0.104, 11.585], [6.33, 4.855, 7.507], [11.716, 12.567, 8.639], [8.524, 11.15, 9.183], [7.69, 0.092, 9.502], [11.175, 10.244, 8.538], [3.916, 7.293, 6.445], [5.895, 11.966, 8.861], [6.607, 1.112, 1.781], [12.935, 3.333, 8.314], [12.915, 1.311, 9.577], [10.948, 2.247, 9.823], [10.501, 7.117, 7.469], [10.382, 2.731, 3.302], [1.151, 4.132, 6.673]], "Si": [[5.457, 0.853, 11.777], [9.172, 12.753, 12.313], [0.626, 2.549, 9.32], [5.073, 1.535, 5.442], [4.872, 7.652, 1.185], [9.19, 10.46, 12.705], [8.245, 2.842, 10.99], [4.194, 8.883, 10.592], [4.67, 12.376, 5.953], [8.489, 7.246, 2.386], [7.412, 10.79, 3.305], [1.183, 10.596, 8.976], [10.121, 6.853, 11.631], [10.217, 9.198, 11.086], [7.239, 5.175, 5.018], [0.701, 4.352, 2.494], [10.709, 8.042, 2.041], [13.065, 1.036, 3.041], [10.173, 7.085, 6.024], [3.546, 0.598, 1.953], [2.493, 12.072, 5.246], [3.062, 6.581, 0.201], [2.807, 3.141, 12.534], [5.666, 0.226, 1.01], [2.702, 1.656, 8.765], [4.223, 9.331, 8.306], [11.817, 4.612, 1.245], [9.511, 11.859, 3.148], [1.505, 5.493, 6.184], [7.251, 8.5, 3.896], [8.545, 9.695, 9.463], [0.211, 5.756, 4.296], [3.767, 2.206, 3.636], [4.557, 2.393, 7.533], [4.98, 5.142, 10.123], [2.421, 0.924, 13.017], [0.598, 10.804, 2.255], [1.242, 8.531, 1.948], [3.21, 10.377, 12.179], [4.62, 11.633, 8.169], [12.143, 10.617, 11.623], [1.146, 5.992, 10.987], [6.859, 6.572, 10.216], [6.058, 11.016, 1.348], [3.409, 6.613, 10.955], [12.119, 11.563, 0.698], [5.04, 5.51, 4.351], [9.472, 0.489, 1.469], [10.35, 4.204, 3.078], [6.696, 11.427, 5.419], [7.593, 0.614, 10.894], [11.914, 0.638, 5.084], [11.684, 6.799, 0.304], [4.991, 3.271, 11.631], [10.761, 5.393, 9.923], [7.034, 3.922, 12.672], [7.076, 9.695, 12.757], [10.558, 3.22, 10.882], [6.78, 3.546, 1.84], [3.125, 8.988, 3.33], [0.839, 7.652, 12.723], [4.626, 4.069, 2.601], [3.502, 12.6, 11.472], [1.142, 9.652, 11.282], [2.73, 4.548, 1.309], [3.769, 5.83, 6.236], [12.164, 11.261, 8.078], [12.602, 7.857, 3.427], [7.948, 6.045, 12.154], [4.064, 9.861, 1.311], [5.055, 7.658, 3.481], [2.73, 12.422, 9.272], [12.012, 2.901, 12.707], [1.85, 12.597, 3.069], [10.354, 10.349, 1.627], [12.668, 6.674, 9.427], [0.653, 7.225, 7.447], [12.866, 9.992, 4.349], [0.852, 3.675, 11.394], [2.104, 9.07, 7.435], [7.872, 7.274, 5.791], [11.655, 11.439, 5.759], [11.76, 0.864, 1.061], [4.9, 4.653, 7.87], [8.206, 4.98, 2.925], [11.171, 5.145, 5.074], [1.947, 9.855, 5.221], [6.562, 8.911, 10.592], [7.118, 7.568, 0.556]]}}, "structure_relaxed_by_dft": {"cubic_cell_side_angstrom": 13.065, "positions_angstrom": {"H": [[12.849, 1.251, 6.084], [5.617, 1.717, 8.379], [3.409, 2.076, 10.064], [6.515, 1.785, 5.175], [8.674, 9.02, 8.131], [12.056, 11.798, 10.644], [12.657, 7.832, 6.584], [10.759, 8.329, 5.426], [8.715, 1.761, 1.689], [7.708, 6.428, 8.988], [7.699, 3.529, 9.794], [2.414, 2.554, 4.249], [0.486, 2.758, 2.927], [1.665, 12.797, 6.27], [6.809, 10.206, 6.313], [11.113, 4.09, 6.114], [10.628, 1.27, 5.163], [9.758, 5.351, 8.772], [0.978, 0.658, 0.054], [12.21, 8.032, 9.853], [7.595, 12.429, 6.023], [10.213, 11.115, 5.799], [7.139, 7.654, 7.112], [5.321, 8.452, 7.775], [7.576, 4.042, 5.945], [10.459, 0.105, 11.52], [6.336, 4.836, 7.521], [11.624, 12.453, 8.623], [8.508, 11.188, 9.163], [7.666, 0.161, 9.453], [11.228, 10.092, 8.468], [3.91, 7.284, 6.488], [5.899, 11.94, 8.868], [6.658, 1.044, 1.832], [12.911, 3.243, 8.328], [12.941, 1.234, 9.68], [10.943, 2.251, 9.8], [10.505, 7.125, 7.483], [10.483, 2.748, 3.269], [1.153, 4.099, 6.71]], "Si": [[5.477, 0.862, 11.772], [9.219, 12.737, 12.247], [0.616, 2.488, 9.351], [5.067, 1.548, 5.456], [4.94, 7.645, 1.206], [9.219, 10.451, 12.692], [8.263, 2.833, 11.007], [4.184, 8.897, 10.587], [4.658, 12.387, 5.951], [8.493, 7.266, 2.418], [7.42, 10.822, 3.323], [1.192, 10.574, 8.984], [10.124, 6.866, 11.58], [10.195, 9.215, 11.03], [7.243, 5.199, 5.07], [0.667, 4.358, 2.478], [10.708, 8.053, 2.038], [13.044, 0.933, 3.001], [10.14, 7.121, 6.038], [3.563, 0.621, 1.956], [2.488, 12.053, 5.257], [3.099, 6.607, 0.242], [2.821, 3.146, 12.53], [5.683, 0.246, 1.02], [2.709, 1.64, 8.796], [4.22, 9.318, 8.292], [11.795, 4.65, 1.209], [9.519, 11.904, 3.137], [1.501, 5.455, 6.199], [7.246, 8.529, 3.919], [8.493, 9.724, 9.43], [0.196, 5.733, 4.317], [3.751, 2.222, 3.656], [4.55, 2.386, 7.553], [4.985, 5.162, 10.127], [2.442, 0.929, 13.016], [0.613, 10.819, 2.221], [1.226, 8.51, 1.951], [3.217, 10.372, 12.208], [4.619, 11.625, 8.167], [12.126, 10.634, 11.569], [1.129, 5.99, 11.014], [6.856, 6.609, 10.199], [6.063, 11.03, 1.374], [3.405, 6.626, 10.983], [12.144, 11.562, 0.661], [5.04, 5.518, 4.388], [9.446, 0.486, 1.404], [10.36, 4.223, 3.058], [6.665, 11.412, 5.437], [7.606, 0.599, 10.875], [11.947, 0.587, 5.08], [11.668, 6.84, 0.27], [5.001, 3.286, 11.625], [10.754, 5.387, 9.883], [7.037, 3.959, 12.643], [7.094, 9.745, 12.769], [10.564, 3.23, 10.863], [6.718, 3.719, 1.806], [3.132, 8.975, 3.32], [0.84, 7.674, 12.725], [4.571, 4.111, 2.634], [3.529, 12.584, 11.49], [1.137, 9.673, 11.313], [2.701, 4.553, 1.303], [3.761, 5.819, 6.268], [12.168, 11.181, 8.058], [12.593, 7.822, 3.424], [7.96, 6.095, 12.144], [4.094, 9.846, 1.323], [5.067, 7.658, 3.507], [2.742, 12.406, 9.292], [12.004, 2.908, 12.699], [1.899, 12.563, 3.06], [10.369, 10.367, 1.619], [12.664, 6.665, 9.422], [0.65, 7.21, 7.439], [12.877, 9.976, 4.314], [0.858, 3.664, 11.396], [2.103, 9.049, 7.421], [7.83, 7.318, 5.84], [11.682, 11.394, 5.752], [11.737, 0.853, 1.02], [4.902, 4.647, 7.889], [8.206, 4.998, 2.98], [11.13, 5.173, 5.079], [1.948, 9.83, 5.211], [6.547, 8.928, 10.622], [7.173, 7.622, 0.562]]}}, "run_times": ["melt and quenches on learned NEPs in LAMMPS, and an anneal on PET-MAD-S 1.6, 6 runs (129 atoms): 3,965 to 6,045 s each on 4 vCPUs (AMD EPYC, Intel Xeon).", "r²SCAN+rVV10 relaxation in VASP, 6 runs (129 atoms): 299 to 758 s each on 16 vCPUs (AMD EPYC, Intel Xeon).", "r²SCAN response to a field in VASP, 4 runs (129 atoms): 879 to 1,110 s each on 16 vCPUs (AMD EPYC, Intel Xeon).", "r²SCAN+rVV10 force constants in VASP, 4 runs (129 atoms): 390 to 660 s each on 16 vCPUs (AMD EPYC, Intel Xeon).", "r²SCAN+rVV10 elastic constants in VASP, 6 runs (129 atoms): 855 to 1,353 s each on 16 vCPUs (AMD EPYC, Intel Xeon).", "HSE06 levels in VASP, 4 runs (129 atoms): 54 to 115 s each on 16 vCPUs (AMD EPYC, Intel Xeon).", "r²SCAN optical spectrum in VASP, 4 runs (129 atoms): 250 to 530 s each on 16 vCPUs (AMD EPYC, Intel Xeon)."]}